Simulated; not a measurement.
{"formula": "Sc2Te3", "space_group": "R-3", "property": "band gap", "method": {"name": "HSE06, without phonons or spin–orbit coupling, but for the values that name the coupling", "program": "dft"}, "notes": ["The change that spin–orbit coupling makes to the gap is from HSE06 made self-consistent with it.", "In our tests on 16 gaps under 4 eV, HSE06 with the coupling was 0.2 eV narrower than measured on average, and it can be 1 eV narrower in an ionic crystal.", "Coordinates of k are in the reciprocal axes of the conventional cell.", "The remaining notes are on the crystal's structure and ground state.", "The ground state's two gaps alone don't show whether spin–orbit coupling has inverted the bands."], "values": {"band_gap_eV": 0.9, "gap_type": "indirect", "valence_top_at": "Γ", "conduction_bottom_at": "zone-boundary point k = (0, 0.5, 1)", "least_direct_gap_eV": 1.05, "least_direct_gap_at": "Γ", "band_gap_with_spin_orbit_eV": 0.56, "least_direct_gap_with_spin_orbit_eV": 0.7}, "structure": {"cell": {"a": 7.14, "c": 20.356}, "sites": [["Sc", "3a", 0, 0, 0], ["Sc", "3b", 0, 0, 0.5], ["Sc", "6c", 0, 0, 0.1719], ["Te", "18f", -0.0012, 0.3382, 0.2501]], "relaxed_in": "r²SCAN+rVV10", "starting_structure": "a calculated one from the Open Quantum Materials Database"}, "ground_state": {"method": "r²SCAN+rVV10", "program": "dft", "energy_above_hull_meV_per_atom": 0, "band_gap_eV": 0.5, "band_gap_with_spin_orbit_eV": 0.2, "magnetic_order": "none"}, "notes_on_the_results": {"on_the_method": {"known_error": "In our tests on 27 semiconductors to which it gave under 1 eV, HSE06 missed the measured gap by 0.2 eV on average."}}, "run_times": {"this_property": ["HSE06 single point with band energies, 3 runs (10 atoms): from 21 s (3×3×3 k-mesh, bands at 3 k-points) to 52 s (4×4×4 k-mesh, bands at 1 k-point) on 16 vCPUs (AMD EPYC), summing to 1.7 min.", "HSE06+SOC single point with band energies, 2 runs (10 atoms, 50 k-points): 2.6 min (bands at 2 k-points) and 2.9 min (bands at 3 k-points) on 32 vCPUs (AMD EPYC).", "Together these used 3.4 vCPU-hours."]}}